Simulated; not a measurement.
{"material": "amorphous Sn₇₆Ga₂₄ oxide", "nominal_atomic_percent": {"Ga": 8.33, "O": 65.28, "Sn": 26.39}, "how_its_cells_were_made": "The learned potential PET-MAD-S 1.6 cooled 6 melts of about 98 atoms (starting temperature 3300 to 3800 K) at 73 to 85 K/ps, with its pressure corrected to DFT's, to 45% of their starting temperature, and then to 300 K in a few ps. VASP, in r²SCAN+rVV10 without spin, then relaxed each glass's atoms and volume at 0 K. Springs kept the hot anions from pairing. So fast a quench leaves more disorder than a real glass has, and the composition may really crystallise or unmix.", "cells": 6, "density": {"method": "The volume that VASP's r²SCAN+rVV10 gave after the learned potential's quench.", "known_error": "It was 4% from the measured density (root mean square) in 45 oxide glasses and dense films.", "g_per_cm3": 6.35}, "thermal_conductivity": {"method": "Calculated by the harmonic theory of Allen and Feldman, in r²SCAN+rVV10 without spin, by our plane-wave PAW DFT code. That relaxed each cell's atoms again at its volume, to 0.003 eV/Å, and found its force constants by perturbation theory, at 500 eV and Γ. They were interpolated to 4×4×4 wavevectors, with the long-ranged forces of the Born charges. A mode's diffusivity sums its couplings to the others by the heat flux, and we gave that sum's delta function a Gaussian's standard deviation of 1.1 to 1.2 meV, which is four spacings of the lower half of the modes. The modes have Bose–Einstein statistics, and the structure is frozen at every temperature. Anharmonicity, the long free paths of sound waves, any electrons' heat and a film's interfaces are left out.", "known_error": "It usually reads low, and it failed its check on films. For about 55 bulk oxide glasses at room temperature, it gave a median 0.8 of the measured value, and 0.65 to 1.1 for eight in ten. About a quarter of those were measured as diffusivities, which we multiplied by our own heat capacities. For 19 oxide and nitride films the median was 0.8 too, but that range was 0.5 to 1.6, and it predicted the changes between one laboratory's films no better than assuming none. In–Zn and In–Ga–Zn oxides read 0.45 to 0.75, and no oxide of Hf or Zr could be checked. Other temperatures are nearly unchecked, and the cold values can be much lower still, as Si₃N₄'s was at 100 K.", "numerical_tests": "In tests on three to fourteen oxide cells each, other k-points, a higher cutoff or HSE06 moved the value at 300 K by under 2%. Twice the atoms moved Al₂O₃'s by 2%, and SiO₂'s by −1 ± 8%. VASP's force constants, with our own sum, agreed within 3% in two cells.", "cautions": ["Some of these results are doubtful; see the notes after them."], "at_300_k_w_per_m_k": 0.837, "its_standard_error_over_the_cells": 0.02, "by_cell_at_300_k_w_per_m_k": {"1": 0.816, "2": 0.901, "3": 0.797, "4": 0.821, "5": 0.77, "6": 0.918}, "thermal_diffusivity_at_300_k_mm2_per_s": 0.337, "by_temperature_w_per_m_k": {"100 K": 0.441, "150 K": 0.596, "200 K": 0.705, "250 K": 0.783, "300 K": 0.837, "400 K": 0.905, "500 K": 0.943, "600 K": 0.965}, "notes_on_the_results": {"cautions": ["In cell 3, some interpolated modes away from Γ are imaginary, and are left out."]}}, "minimum_thermal_conductivity": {"method": "Cahill and Pohl's formula, for comparison, with the speeds of sound from Voigt's averages of VASP's r²SCAN+rVV10 elastic constants. For those a learned potential proposed how the ions follow a strain.", "known_error": "For about 75 oxides and nitrides, the value at 300 K was a median 1.0 times the measured one, and 0.7 to 1.6 for eight in ten. Such cells' Young's moduli average about a fifth under the measured ones, so the speeds are probably a tenth low.", "longitudinal_and_transverse_speeds_km_per_s": [5.4, 2.83], "at_300_k_w_per_m_k": 1.0, "at_high_temperature_w_per_m_k": 1.1}, "thermodynamics": {"method": "Our harmonic sums over the same r²SCAN+rVV10 modes of our DFT code, at constant volume.", "known_error": "They weren't checked against measurements. They leave out anharmonicity, expansion, the glass transition and the configurational entropy.", "heat_capacity_j_per_g_k": {"100 K": 0.159, "150 K": 0.242, "200 K": 0.306, "250 K": 0.355, "300 K": 0.392, "400 K": 0.438, "500 K": 0.465, "600 K": 0.481}, "vibrational_entropy_at_300_k_j_per_k_and_mole_of_atoms": 19.2, "zero_point_energy_mev_per_atom": 69.7}, "vibrations": {"method": "Our sums over the same harmonic r²SCAN+rVV10 modes and Allen–Feldman diffusivities of our DFT code, with the cells pooled. A participation ratio is 1 where all atoms share a mode's energy equally.", "known_error": "They weren't checked against measurements. In four cells of various glasses, VASP's wavenumbers agreed within about 5 cm⁻¹ (root mean square). So small a cell describes the lowest band poorly, and overstates a localised mode's participation ratio.", "columns": ["per cent of the modes", "their mean diffusivity in mm²/s", "per cent of the conductivity at 300 K", "their mean participation ratio at Γ", "per cent of the infrared intensity at Γ, by the Born charges of every cell"], "by_wavenumber_per_cm": {"0 to 50": [1.2, 1.162, 5.3, 0.17, 0.2], "50 to 100": [6.6, 0.557, 14.4, 0.28, 0.9], "100 to 150": [9.6, 0.448, 16.6, 0.32, 1.8], "150 to 200": [9.6, 0.405, 14.5, 0.37, 3.7], "200 to 250": [9.3, 0.345, 11.6, 0.4, 6.4], "250 to 300": [8.4, 0.274, 8.0, 0.4, 8.3], "300 to 350": [7.0, 0.236, 5.4, 0.36, 8.1], "350 to 400": [5.7, 0.205, 3.6, 0.29, 9.2], "400 to 450": [5.9, 0.236, 4.0, 0.26, 10.4], "450 to 500": [5.9, 0.263, 4.1, 0.27, 11.5], "500 to 550": [5.9, 0.264, 3.7, 0.27, 11.0], "550 to 600": [5.4, 0.256, 3.0, 0.25, 8.6], "600 to 650": [5.6, 0.232, 2.6, 0.23, 9.1], "650 to 700": [4.7, 0.225, 1.9, 0.21, 4.3], "700 to 750": [4.2, 0.145, 1.0, 0.15, 3.2], "750 to 800": [3.4, 0.089, 0.4, 0.08, 2.1], "800 to 850": [1.3, 0.035, 0.1, 0.04, 0.9], "850 to 900": [0.4, 0.012, 0.0, 0.02, 0.3]}}, "dielectric_response": {"method": "Perturbation theory in r²SCAN+rVV10 by our DFT code, on a shifted 2×2×2 mesh, with the ions' part from the harmonic modes at Γ. One soft mode can dominate that part in a cell, so these are medians over every cell.", "known_error": "These weren't themselves checked against measurements. In 356 oxide cells both constants were a median 2% above those of a method in VASP, whose static constant erred by about 25% against measured oxides. That one was 1.6 to 1.8 times too high for five of nine films with much La or Zr, and only 0.4 to 0.6 of the four highest measured constants, those of Nb₂O₅, SrTa₂O₆, LaLuO₃ and a bismuth borate.", "electronic_dielectric_constant": 4.15, "static_dielectric_constant": 14.8, "mean_born_charges_e": {"Ga": 3.08, "O": -2.05, "Sn": 4.1}}, "run_times": ["r²SCAN+rVV10 relaxation, perturbation theory with a field and Allen–Feldman sums in our DFT code, 6 runs (98 atoms): 492 to 612 s each on 16 vCPUs (AMD EPYC)."]}